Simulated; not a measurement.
{"formula": "CrVSe4", "space_group": "P2/m", "property": "electric field gradients and quadrupole couplings", "method": {"name": "r²SCAN+rVV10", "program": "dft", "known_error": "In our tests on 74 crystals, none a known magnet or with a U, 83 quadrupole couplings lay typically 10% from the measured ones, but small ones can be far off, and in four salts with nearly degenerate d orbitals Fe's Mössbauer splittings were mostly 1.6 to 3 times too large."}, "notes": ["The gradients are for atoms at rest. Vzz is the tensor's principal value of largest size. A coupling is the size of eQVzz/h, for the isotope's tabulated quadrupole moment Q (Stone, IAEA, INDC(NDS)-0833, 2021). A site's number counts its element's sites in the structure's order.", "The gradients are those of the magnetic state, whose order, uneven filling of the orbitals or slight distortion can give a site a gradient or an asymmetry that the structure's symmetry forbids. Where it makes a site's atoms differ, the largest is given. An NQR line leaves out the hyperfine field of that order, which would split it.", "The remaining notes are on the crystal's structure and ground state.", "r²SCAN+rVV10 can give a metal moments that are too large, or that the real one lacks, and can choose the wrong order."], "caution": "Some of these results are doubtful; see the notes after them.", "structure": {"cell": {"a": 5.874, "b": 3.364, "c": 6.626, "beta": 106.9}, "sites": [["Cr", "1a", 0, 0, 0], ["V", "1e", 0.5, 0.5, 0], ["Se", "2m", 0.2515, 0, 0.7567], ["Se", "2n", 0.2486, 0.5, 0.2435]], "relaxed_in": "r²SCAN+rVV10", "starting_structure": "a calculated one from the Alexandria database"}, "values": {"sites": {"Cr": {"Vzz_1e21_V_per_m2": -3.65, "asymmetry": 0.23, "isotope": "53Cr", "quadrupole_coupling_size_MHz": 13.2, "highest_NQR_line_MHz": 6.67}, "V": {"Vzz_1e21_V_per_m2": -3.26, "asymmetry": 0.63, "Vzz_axis": "at 67° to its shortest bond (to Se)", "isotope": "51V", "quadrupole_coupling_size_MHz": 4.09, "highest_NQR_line_MHz": 0.841}, "Se1": {"Vzz_1e21_V_per_m2": -13.4, "asymmetry": 0.2}, "Se2": {"Vzz_1e21_V_per_m2": -11.4, "asymmetry": 0.4}}}, "ground_state": {"method": "r²SCAN+rVV10", "program": "dft", "energy_above_hull_meV_per_atom": 46, "magnetic_order": "antiferromagnetic"}, "notes_on_the_results": {"notes": ["By Löwdin's projections, V's d orbitals hold 3.74 electrons, and dxy + dx²−y² − (dxz + dyz)/2 − dz² is −0.15, with z along the axis of Vzz. These counts move charge from anions to cations, so they compare only between sites with like neighbours, and to about 0.03 electron. A positive imbalance makes Vzz more positive, but uneven p orbitals, which aren't counted, often outweigh it.", "At Cr, Se1 and Se2, a coarser mesh of k-points may change the gradient by up to a quarter, or by 0.04 × 10²¹ V/m² where it is small.", "The remaining notes are on the crystal's structure and ground state.", "In its magnetic order, a distortion strains the crystal by up to 0.6%, which is averaged out in the structure that is given.", "The ground state's bands, in r²SCAN+rVV10, touch or overlap only slightly, and that functional can close a real gap."]}, "run_times": {"this_property": ["r²SCAN+rVV10 single point with electric field gradients, 2 runs (12 atoms, spin-polarised): 37 s (378 k-points) and 83 s (800 k-points) on 16 vCPUs (AMD EPYC).", "r²SCAN+rVV10 single point (12 atoms, 384 k-points, spin-polarised): 1.8 min on 16 vCPUs (Intel Xeon).", "Together these used 61 vCPU-minutes."]}}